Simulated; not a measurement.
{"formula": "CrFeCo2", "space_group": "P4/mmm", "property": "optical response and colour of a metal", "method": {"name": "r²SCAN", "program": "dft", "known_error": "In our tests on 21 metals, its reflectance near 633 nm missed the measured one by 4 percentage points in the median, but by 19 to 28 in copper, TiN and AuAl₂, and in an earlier test by 38 in VN."}, "notes": ["The spectrum is that of independent particles, without local fields or spin–orbit coupling. The free electrons' damping isn't calculated, but taken as 0.1 eV. The transitions between bands are smeared by 0.1 eV, and their lifetimes, which would smooth peaks and dips, are left out.", "A reflectance is a flat surface's at normal incidence, and the colour is that of its mirror reflection in daylight. They and ε are means over polarisations. The film is free-standing and has that mean ε, and the sunlight is AM1.5G. The sphere is far smaller than the wavelength, and a value for a range is a mean over photon energy.", "These are the figures of the magnetic order that is given, and can change much with that order. The plasma energy and colour can be far off if the moments are false.", "The lowest plasmon is taken as the first energy at which ε₁ rises through zero with an ε₂ under 2, or under 5 if that zero is sharp. The strongest peak of energy loss can lie far higher. Over 8 eV ε₁ often grazes zero, so the plasmon can be many eV wide, and another zero could have counted. Its energy hasn't been tested against measurement.", "The remaining notes are on the crystal's structure and ground state.", "r²SCAN puts the magnetic metals Cr, Fe and Co too low in energy beside many of their compounds, so one that has been made can seem unstable, most of all where that element is among its competing phases.", "r²SCAN can give a metal moments that are too large, or that the real one lacks, and can choose the wrong order."], "structure": {"cell": {"a": 3.569, "c": 3.584}, "sites": [["Cr", "1a", 0, 0, 0], ["Fe", "1c", 0.5, 0.5, 0], ["Co", "2e", 0, 0.5, 0.5]], "relaxed_in": "r²SCAN", "starting_structure": "a calculated one from the Alexandria database"}, "values": {"unscreened_plasma_energy_of_free_electrons_eV": 4.01, "polarisation_of_plasmon_and_onset": "none, as they are those of the mean ε", "lowest_plasmon_eV": 11.69, "interband_onset_eV": null, "reflectance_percent": {"450 nm": 69, "550 nm": 66, "633 nm": 63, "650 nm": 63}, "permittivity_at_633_nm": {"ε1": 3.8, "ε2": 40}, "interband_ε2": {"0.5 eV": 32, "0.75 eV": 19, "1 eV": 27, "1.25 eV": 48, "1.5 eV": 48, "2 eV": 40, "3 eV": 19, "5 eV": 6.6}, "colour_CIELAB": {"L*": 85, "a*": -2, "b*": -2, "C*": 3}, "sunlight_absorbed_by_an_opaque_piece_percent": 37, "daylight_through_a_10_nm_film_percent": 9, "width_of_hyperbolic_range_eV": 0.0, "absorption_of_a_small_sphere_in_water_um2_per_um3": {"400 to 700 nm": 8.3, "700 to 1350 nm": 2.4}, "mean_interband_ε2_from_800_to_2500_nm": 34}, "ground_state": {"method": "r²SCAN", "program": "dft", "energy_above_hull_meV_per_atom": 203, "magnetic_order": "ferrimagnetic"}, "notes_on_the_results": {"notes": ["The mean ε₁ first rises through zero at 0.68 eV, but with an ε₂ of 25 that is too damped to count as a plasmon. The lowest zero that is sharp, or has little loss, is the plasmon at 11.69 eV.", "Up to 8 eV, the mean ε₂ of the transitions between bands has local peaks of 48 at 1.5 eV and 4.6 at 7.0 eV. It is already over 1 at 0.3 eV, the lowest energy that is looked at, so no onset is given. A clear window, in which it stays under 1 just above the plasmon, is looked for only where the plasmon lies under 5 eV.", "The absorption of a small sphere of it in water has no strong, clear peak between 0.5 and 5 eV, but rises to 75 μm² per μm³ by 5 eV. The sphere's plasmon needs ε₁ near −3.5 and a small ε₂."]}, "run_times": {"this_property": ["r²SCAN single point with independent-particle optics (4 atoms, 4,394 k-points, 71 bands, k·p interpolation between the k-points, spin-polarised): 1.8 min on 4 vCPUs (AMD EPYC)."]}}